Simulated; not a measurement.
{"formula": "Ga2Sn", "space_group": "Fd-3m", "property": "relaxed structure and formation energy", "method": {"name": "r²SCAN", "program": "our DFT code", "known_error": "On alloys and other crystals with few anions or none in our tests, it missed measured formation enthalpies by 0.05 eV per atom and volumes by 1.5% on average. Its competing phases and elements may have used any of our builds. Put on one zero, their energies agreed within 0.13 meV per atom in nine of ten, but about one magnetic run in fifty ended in another state."}, "notes": ["A learned potential took the relaxation's first steps, and DFT finished it. No distortion of lower symmetry was looked for, except any that an order of spins or orbitals brings, so the crystal may be unstable against one.", "The values with spin–orbit coupling rest on a further run, with no atom moved. All the others leave it out.", "The hull is built from a list of measured and predicted phases of these elements, in the same method. Most of those were relaxed by a learned potential and then loosely by DFT, which in a few left the potential's cell as it was.", "The states at the Fermi level are averaged over about 0.1 eV.", "The formation energy is relative to α-Ga and grey Sn.", "r²SCAN puts grey tin, the reference for Sn, about 0.1 eV per atom too far below white tin, the metal (against the real difference in Mehl et al., arXiv:2010.07168). So a metal's formation energy can be about 0.1 eV too high for each Sn atom, as our fit to measured intermetallics also finds, with a wide scatter. That changes its energy above the hull only where elemental Sn is a competing phase."], "values": {"formation_energy_eV_per_atom": 0.216, "energy_above_hull_meV_per_atom": 216, "cohesive_energy_eV_per_atom": 2.76, "band_gap_eV": 0.0, "states_at_fermi_level_per_eV_per_atom": 0.45, "unenhanced_sommerfeld_coefficient_mJ_per_K2_per_mol_of_atoms": 1.06, "density_g_per_cm3": 6.76, "volume_Å3_per_atom": 21.12, "magnetic_order": "none", "formation_energy_with_spin_orbit_eV_per_atom": 0.22, "band_gap_with_spin_orbit_eV": 0.0, "states_at_fermi_level_with_spin_orbit_per_eV_per_atom": 0.44, "dimensions_of_bonding": 3, "is_polar": false, "nearest_neighbours_Å": {"Ga–Ga": 2.82, "Ga–Sn": 3.31}, "neighbours": {"Ga": "6 Ga at 2.82 Å and 6 Sn at 3.31 Å [icosahedron]", "Sn": "12 Ga at 3.31 Å and 4 Sn at 3.45 Å"}, "lowest_mixture_of_other_formulas": [{"formula": "Ga", "share_of_atoms": 0.667}, {"formula": "Sn", "share_of_atoms": 0.333}], "energy_above_that_mixture_meV_per_atom": 216}, "structure": {"origin_choice": 2, "cell": {"a": 7.974}, "sites": [["Ga", "16c", 0, 0, 0], ["Sn", "8b", 0.375, 0.375, 0.375]], "relaxed_in": "r²SCAN", "before_relaxation": {"source": "a calculated one from the Open Quantum Materials Database", "space_group": "Fd-3m", "origin_choice": 2, "cell": {"a": 8.055}, "sites": [["Ga", "16c", 0, 0, 0], ["Sn", "8b", 0.375, 0.375, 0.375]]}}, "repeats": [{"of": "relaxation and ground state", "report": ["VASP relaxed Ga₂Sn again in r²SCAN, from our DFT code's structure but with its own starting spins, with VASP's own PAW files and energies of the elements. Our DFT code's values are in brackets.", "It has space group Fd-3m, with a = 7.982 Å (7.974 Å).", "Formation energy: 0.219 eV per atom (0.216).", "Volume: 21.19 Å³ per atom (21.12).", "Gap: 0.00 eV (0.00)."], "run_times": {"this_calculation": ["The learned potential PET-OMat, finite-difference Hessian to precondition DFT's relaxation, 2 runs (6 atoms): 8 to 9 s each on 4 vCPUs (AMD EPYC)."]}}], "notes_on_the_results": {"notes": ["Another structure of this formula, one from Alexandria in space group I4/mmm, lies 2 meV per atom below the crystal, which counts as a tie, and has nearly the same volume.", "No lower state came from starting with parallel or opposed spins."]}, "run_times": {"relaxation_and_ground_state": ["The learned potential PET-MAD, first guess at the structure, which DFT may not use (6 atoms): 9 s on 4 vCPUs (AMD EPYC).", "Our DFT code, r²SCAN single point, 7 runs (6 atoms): from 7 s (7×7×7 k-mesh, light settings) to 13 s (7×7×7 k-mesh, spin-polarised, light settings) on 4 vCPUs (Intel Xeon), summing to 63 s.", "Our DFT code, r²SCAN single point, 3 runs (12 atoms, spin-polarised, light settings): from 7 s to 16 s (both of those: 256 k-points) on 16 vCPUs (Intel Xeon), summing to 38 s.", "Our DFT code, r²SCAN relaxation, 2 runs (6 atoms, 4 steps): 12 s (7×7×7 k-mesh) and 12 s (9×9×9 k-mesh) on 4 vCPUs (Intel Xeon).", "Our DFT code, r²SCAN single point with band energies (6 atoms, 7×7×7 k-mesh, bands at 72 k-points): 10 s on 4 vCPUs (Intel Xeon).", "Our DFT code, r²SCAN single point with density of states (6 atoms, 5×5×5 k-mesh, 10×10×10 k-mesh for the density of states): 11 s on 4 vCPUs (Intel Xeon).", "Our DFT code, r²SCAN+SOC single point with density of states (6 atoms, 5×5×5 k-mesh, 10×10×10 k-mesh for the density of states): 7 s on 16 vCPUs (Intel Xeon).", "Together these used 20 vCPU-minutes."]}}